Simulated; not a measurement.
{"what": "The least recoil energy that knocks F off a surface, as in sputtering and in the ion step of plasma atomic layer etching", "surface": "fluorinated monoclinic HfO₂(001), with 7.6 bridging F per nm², then modified (added HF: 1 in the cell, or 0.9 per nm²)", "kick": "It's given to the F atom, along the outward normal.", "series": "Other records change the material, its ending, the modifier, its coverage, the kicked atoms or the angle.", "method": "Born–Oppenheimer molecular dynamics in plane-wave PAW DFT, with r²SCAN in VASP, a cutoff of 400 eV and no dipole correction. It has Γ alone, Gaussian smearing of 0.08 eV, whose free energy it follows, and the PAW files F, H, Hf_pv and O.", "search": "The kicked atoms are given one common velocity, and the rest start still, at 0 K. Velocity Verlet moves them on VASP's forces, with no thermostat and a time step that keeps each move under about 0.1 Å. As bonds stretch, the electrons are solved again from spin-polarised starts, and a lower state is taken. A trial near the threshold then goes back to about where that state became the lower. The energy that it still gains is added to the outward motion of the kicked atoms and their ligands. A trial ends once the leading atom has turned back, or has come clear, with whatever it carries, by 2.5 Å more than the covalent radii's sum and at least 4 Å, or by 0.8 Å less once it's over the whole slab and pulled by under 0.2 eV/Å. One that does neither in 1.6 ps or 700 steps, or that nears the slab's next image, counts as not leaving. One that is clear counts as leaving if it has energy to spare. That is its kinetic energy along the normal, less the binding that remains and the numerical drift of the total energy, of which a hot molecule, or one with atoms that weren't kicked, is charged only its rise's share. The binding comes from the slab and the fragment calculated apart, each neutral and as it stands. Kicks are tried until one that takes it off and one that doesn't lie within 6%. That assumes that a stronger kick never does less, which can fail where the atom runs into others or can take them with it. Where that seemed likely, a weaker kick was tried too.", "limits": "This is one site and one direction, and counts only the first flight. What leaves is taken to be neutral, and the electrons stay in their lowest state that was found. Their total spin is free to change, which a real flight may be too quick for, and would then cost more. There are no vibrations, which would spread the threshold, and no spin–orbit coupling, which would lower it for a heavy open-shell atom. It isn't the ion energy at which sputtering begins, since an ion passes on only part of its energy, and that has to be turned outwards.", "check_against_measurements": "Three thresholds in r²SCAN were checked against electron-beam damage. A threshold's largest part is the energy to free an atom, which was checked by 24 elements' cohesive energies, without zero-point or spin–orbit terms. In r²SCAN those are a mean of 0.36 eV (6%) off, and the differences between elements 0.51 eV (25%), of which 94% have the right sign. The three thresholds meet the marks that were set beforehand, and those differences miss theirs, of 20%. Neither check has a surface of this sort, so it's unchecked.", "slab": "Hf₃₂F₁₇HO₅₆, over 106 Å². The slab was cut from the bulk crystal, with 4 trilayers, of which the lowest is held. Water was split on it, at places that were sought with the learned potential PET-MAD and ranked in r²SCAN+rVV10, and each OH was then replaced by F. Its back has the same ending, which is held too. Of the surface before its modification: A form in which half of the F have changed places with O is lower by about 0.01 eV for each F. The modified layer is the lowest, in r²SCAN+rVV10 in our DFT code, of those that learned potentials proposed after 4,856 trial structures. A plasma leaves a layer that is less ordered, and often thicker. A search found a rearranged form of the unmodified surface that r²SCAN+rVV10 puts 0.20 eV a cell lower, which wasn't used. Its lattice is r²SCAN+rVV10's, from our DFT code. Its free atoms were relaxed in r²SCAN in VASP, to a largest force of 0.04 eV/Å.", "threshold_in_r²SCAN": {"eV": 8.02, "between_eV": [7.73, 8.155], "found": "where the spare energy vanishes, by interpolation", "the_F_leaves_just_above_it_as": "F", "ratio_to_the_frozen_removal_energy": 1.11}, "doubts": ["Some of these results are doubtful; see the notes after them."], "the_kicked_atoms": {"about": "In r²SCAN, before the kick. Bonds are judged by distance, up to 1.25 times the covalent radii's sum, but none is counted between a compound's cations, and only one for an H on a non-metal. Bader's charges scatter by about 0.1 e between like atoms.", "kicked_mass_Da": 19.0, "depth_of_the_F_under_the_highest_atom_Å": 0.0, "bonds_to_the_rest_Å": {"F–Hf": [1.92]}, "Bader_charges_e": {"the_kicked_F": -0.69, "mean_of_the_atoms_that_hold_it": {"Hf": 2.72}}, "the_slab's_gap_on_these_k_points_eV": 4.79}, "frozen_removal_energy": {"about": "The energy to take the kicked atoms far away with every atom frozen, theirs and the slab's, as single points on the r²SCAN structure. The slab and the free atoms are each neutral, and each the lowest that a few starting spins led to. The other methods start from r²SCAN's electronic states, and only rVV10 has long-range dispersion. Nothing relaxes, so it's more than a desorption energy.", "eV": {"r²SCAN": 7.25, "r²SCAN+rVV10": 7.3, "PBEsol": 7.53, "RPBE": 6.9, "HSE06": 7.04}, "the_methods": "agree that it costs energy", "spread_eV": 0.62, "spread_%_of_r²SCAN's": 8.6, "moments_in_r²SCAN_μB": {"free F": 1, "the slab that is left": 1.0}}, "trials_in_r²SCAN": [{"kick_eV": 7.73, "outcome": "F comes clear, but would fall back", "after_fs": 71, "steps_calculated": 51, "highest_rise_Å": 3.88, "kinetic_energy_along_the_normal_eV": 1.5, "binding_that_remains_eV": 1.7, "spare_eV": -0.3, "gained_by_changes_of_spin_state_eV": 0.04, "drift_of_the_total_energy_%_of_the_kick": 1.2}, {"kick_eV": 8.155, "outcome": "F leaves", "after_fs": 67, "steps_calculated": 49, "highest_rise_Å": 3.94, "kinetic_energy_along_the_normal_eV": 1.91, "binding_that_remains_eV": 1.69, "spare_eV": 0.13, "gained_by_changes_of_spin_state_eV": 0.04, "drift_of_the_total_energy_%_of_the_kick": 1.1}, {"kick_eV": 8.604, "outcome": "F leaves", "after_fs": 63, "steps_calculated": 47, "highest_rise_Å": 3.96, "kinetic_energy_along_the_normal_eV": 2.35, "binding_that_remains_eV": 1.68, "spare_eV": 0.59, "gained_by_changes_of_spin_state_eV": 0.04, "drift_of_the_total_energy_%_of_the_kick": 0.9}, {"kick_eV": 10.45, "outcome": "F leaves", "after_fs": 46, "steps_calculated": 41, "highest_rise_Å": 3.65, "kinetic_energy_along_the_normal_eV": 4.31, "binding_that_remains_eV": 1.79, "spare_eV": 2.42, "gained_by_changes_of_spin_state_eV": 0.04, "drift_of_the_total_energy_%_of_the_kick": 1.0}], "the_slowest_flight_that_left": {"about": "In r²SCAN, after the kick of 8.155 eV. The rise, the kinetic energy and the pull are along the normal, for the centre of mass of the kicked atoms with any ligands that hung on them, less any that have broken away. Their moment is that within the PAW spheres, which hold only part of it.", "columns": ["fs", "rise_Å", "kinetic_energy_eV", "the_cell's_potential_energy_eV", "pull_back_eV_per_Å", "moment_μB"], "rows": [[6.09, 0.54, 6.87, 1.31, 3.31, 0.0], [12.93, 1.07, 5.22, 2.89, 2.75, 0.0], [19.37, 1.51, 4.14, 3.87, 2.11, 0.0], [28.06, 2.04, 3.2, 4.73, 1.5, 0.0], [37.06, 2.53, 2.62, 5.28, 0.93, 0.0], [47.56, 3.05, 2.27, 5.58, 0.61, 0.26], [58.06, 3.54, 2.04, 5.8, 0.41, 0.33]], "hardest_pull_eV_per_Å": 3.31, "at_a_rise_of_Å": 0.54, "as_F_comes_clear": {"angle_from_the_normal_deg": 17, "kinetic_energy_of_its_sideways_motion_eV": 0.17, "kinetic_energy_of_the_slab_eV": 0.26, "largest_move_of_an_atom_of_the_slab_Å": 0.44}}, "least_energy_of_a_particle_that_could_give_the_kick": {"about": "By the kinematics of one elastic head-on collision, from the r²SCAN threshold. They hold only for one direct hit from behind the atom, as by an electron that has crossed a thin foil, and aren't thresholds for a plasma's ions.", "an_ion_eV": {"He": 14.0, "Ne": 8.03, "Ar": 9.18, "Kr": 13.3, "Xe": 18.2}, "an_electron_keV": 65.3}, "tests_of_the_method": {"The frozen removal energy in r²SCAN on a shifted 2×2 mesh": {"eV": 7.26, "difference_eV": 0.01, "difference_%": 0.2}}, "structure": {"about": "In Å, with atoms counted from 0.", "cell": [[10.179, 0.0, 0.0], [0.0, 10.368, 0.0], [0.0, 0.0, 25.2]], "symbols": ["F", "F", "F", "F", "O", "O", "O", "O", "F", "F", "F", "F", "Hf", "Hf", "Hf", "Hf", "Hf", "Hf", "Hf", "Hf", "O", "O", "O", "O", "O", "O", "O", "O", "O", "O", "O", "O", "O", "O", "O", "O", "Hf", "Hf", "Hf", "Hf", "Hf", "Hf", "Hf", "Hf", "O", "O", "O", "O", "O", "O", "O", "O", "O", "O", "O", "O", "O", "O", "O", "O", "Hf", "Hf", "Hf", "Hf", "Hf", "Hf", "Hf", "Hf", "O", "O", "O", "O", "O", "O", "O", "O", "O", "O", "O", "O", "O", "O", "O", "O", "Hf", "Hf", "Hf", "Hf", "Hf", "Hf", "Hf", "Hf", "F", "F", "F", "F", "O", "O", "O", "O", "F", "F", "F", "F", "F", "H"], "positions": [[4.031, 1.17, 2.0], [4.032, 6.354, 2.0], [9.121, 1.17, 2.0], [9.121, 6.354, 2.0], [4.256, 8.927, 2.235], [9.346, 8.927, 2.235], [4.256, 3.742, 2.235], [9.346, 3.743, 2.235], [6.488, 6.151, 2.609], [6.487, 0.966, 2.609], [1.398, 0.966, 2.609], [1.398, 6.151, 2.609], [8.123, 10.096, 3.149], [8.124, 4.912, 3.149], [3.034, 10.096, 3.149], [3.034, 4.912, 3.149], [0.0, 7.572, 3.374], [0.001, 2.387, 3.374], [5.09, 7.572, 3.374], [5.09, 2.387, 3.374], [6.765, 3.53, 3.748], [1.676, 8.714, 3.748], [1.676, 3.53, 3.748], [6.765, 8.714, 3.748], [8.695, 6.424, 4.466], [3.606, 1.24, 4.466], [8.695, 1.24, 4.466], [3.606, 6.424, 4.466], [9.126, 9.078, 4.762], [4.027, 9.079, 4.769], [9.12, 3.893, 4.76], [4.031, 3.891, 4.759], [5.941, 6.786, 5.254], [5.934, 1.602, 5.261], [0.845, 6.792, 5.256], [0.854, 1.6, 5.26], [2.461, 2.776, 5.656], [2.449, 7.967, 5.659], [7.545, 2.771, 5.645], [7.549, 7.959, 5.65], [9.79, 5.414, 6.1], [9.815, 0.22, 6.113], [4.708, 5.411, 6.1], [4.704, 0.226, 6.112], [1.267, 4.225, 6.423], [6.356, 4.219, 6.427], [1.283, 9.411, 6.461], [6.361, 9.412, 6.421], [8.228, 6.51, 7.038], [8.237, 1.325, 7.04], [3.134, 6.512, 7.037], [3.132, 1.324, 7.077], [3.607, 3.837, 7.32], [3.613, 9.037, 7.353], [8.688, 3.846, 7.322], [8.707, 9.026, 7.325], [0.395, 0.946, 7.953], [5.476, 0.936, 7.942], [5.468, 6.124, 7.931], [0.397, 6.14, 7.923], [2.061, 4.965, 8.235], [2.071, 10.14, 8.326], [7.116, 4.934, 8.261], [7.133, 10.11, 8.258], [9.394, 7.584, 8.714], [9.341, 2.384, 8.693], [4.289, 7.595, 8.729], [4.282, 2.374, 8.741], [0.845, 8.733, 9.106], [0.79, 3.582, 9.078], [5.942, 8.698, 9.067], [5.892, 3.55, 9.101], [2.711, 6.468, 9.613], [7.815, 6.446, 9.606], [2.673, 1.308, 9.725], [7.779, 1.262, 9.607], [3.196, 9.12, 9.955], [8.225, 3.913, 9.899], [3.132, 3.954, 9.867], [8.257, 9.103, 9.886], [5.047, 1.647, 10.616], [10.121, 1.673, 10.594], [10.153, 6.838, 10.629], [5.083, 6.788, 10.613], [6.778, 7.914, 10.959], [6.738, 2.76, 11.001], [1.675, 7.958, 10.986], [1.596, 2.825, 10.864], [3.814, 0.263, 11.462], [3.713, 5.442, 11.221], [8.794, 0.256, 11.218], [8.796, 5.442, 11.219], [0.272, 4.228, 11.714], [5.38, 9.273, 11.634], [0.262, 9.409, 11.708], [5.341, 4.192, 11.738], [2.491, 6.59, 12.144], [7.589, 6.6, 12.152], [2.218, 1.404, 12.236], [7.604, 1.438, 12.142], [7.808, 9.171, 12.325], [7.804, 3.997, 12.348], [2.646, 9.16, 12.391], [2.708, 3.91, 12.299], [4.469, 0.741, 13.198], [2.429, 1.617, 13.157]], "held_atoms": [0, 1, 2, 3, 4, 5, 6, 7, 8, 9, 10, 11, 12, 13, 14, 15, 16, 17, 18, 19, 20, 21, 22, 23, 24, 25, 26, 27], "kicked_atoms": [104], "direction_of_the_kick": [0, 0, 1], "moves_of_over_0.2_Å_by_the_end_of_the_trial_at_8.155_eV": {"F 93": [0.03, 0.14, 0.23], "O 98": [0.34, 0.11, 0.25], "F 104": [-0.64, -0.06, 3.94], "H 105": [0.16, 0.12, 0.27]}}, "notes_on_the_results": {"doubts": ["At 7.73 eV much binding remained where the trajectory stopped, 1.70 eV (22% of the kick). That usually means that the fragment still shares charge with the slab, which r²SCAN exaggerates. Any further loss to the slab is neglected.", "At 8.155 eV much binding remained where the trajectory stopped, 1.69 eV (21% of the kick). That usually means that the fragment still shares charge with the slab, which r²SCAN exaggerates. Any further loss to the slab is neglected."]}, "run_times": ["r²SCAN relaxation in VASP (106 atoms): 562 s on 32 vCPUs (Intel Xeon).", "single point in VASP (r²SCAN), 8 runs (105 to 106 atoms): 93 to 713 s each on 32 vCPUs (AMD EPYC, Intel Xeon).", "single points of a free atom or molecule in VASP, in several spin states (r²SCAN) (1 atoms): 45 s on 16 vCPUs (AMD EPYC).", "a leg of a r²SCAN trajectory in VASP, 7 runs (106 atoms): 3,078 to 4,733 s each on 32 vCPUs (AMD EPYC, Intel Xeon).", "single points in VASP (r²SCAN, r²SCAN+rVV10, PBEsol, RPBE), 2 runs (105 to 106 atoms): 193 to 377 s each on 32 vCPUs (AMD EPYC, Intel Xeon).", "single points of a free atom or molecule in VASP, in several spin states (r²SCAN, r²SCAN+rVV10, PBEsol, RPBE) (1 atoms): 59 s on 16 vCPUs (AMD EPYC).", "r²SCAN single point in VASP, with Bader's charges by critic2 (106 atoms): 124 s on 32 vCPUs (AMD EPYC).", "single points in VASP (r²SCAN, HSE06), 2 runs (105 to 106 atoms): 779 to 1,740 s each on 32 vCPUs (AMD EPYC, Intel Xeon).", "single points of a free atom or molecule in VASP, in several spin states (r²SCAN, HSE06) (1 atoms): 47 s on 16 vCPUs (AMD EPYC)."]}